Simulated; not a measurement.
{"formula": "GaRhO3", "space_group": "R-3", "property": "elastic stiffness", "method": {"name": "r²SCAN, from the stresses under strains of about 1% with the atoms relaxed, at 0 K", "program": "dft", "known_error": "In our tests of r²SCAN on semiconductors and insulators without moments, the bulk modulus was typically 6% from the measured one (167 crystals), and the shear modulus 4%, mostly too high (57)."}, "notes": ["The constants are the independent ones, in Voigt's notation, with x along a and y in the plane of a and b.", "The first three moduli are a polycrystal's, as Hill's means of Reuss's and Voigt's bounds, and they give the sound speeds and the Debye temperature. The hydrostatic bulk modulus is a single crystal's, in the limit of zero pressure. The minimum conductivity is Cahill's estimate of what vibrations alone would carry in the same solid fully disordered, at high temperature, and isn't the crystal's.", "An elastically stable crystal can still have unstable vibrations.", "The remaining notes are on the crystal's structure and ground state.", "In our tests on compounds of Rh, Ir, Pd, Pt or Au with oxygen or a halogen, the gap in r²SCAN was typically 30 to 50% narrower than HSE06's, which may itself be too wide."], "values": {"bulk_modulus_GPa": 236, "shear_modulus_GPa": 92.0, "young_modulus_GPa": 244, "poisson_ratio": 0.33, "elastically_stable": true, "elastic_constants_GPa": {"C11": 381, "C12": 181, "C13": 174, "C33": 312, "C44": 109, "C14": 2.7, "C15": 44.5}, "density_g_per_cm3": 7.19, "hydrostatic_bulk_modulus_GPa": 234, "bulk_modulus_bounds_GPa": [234, 237], "shear_modulus_bounds_GPa": [84.2, 99.8], "universal_anisotropy_index": 0.94, "bulk_over_shear_modulus": 2.56, "young_moduli_along_x_y_z_GPa": [226, 226, 204], "linear_compressibilities_along_x_y_z_per_TPa": [1.2, 1.2, 1.86], "longitudinal_sound_speed_km_per_s": 7.06, "transverse_sound_speed_km_per_s": 3.58, "mean_sound_speed_km_per_s": 4.01, "debye_temperature_K": 551, "minimum_lattice_thermal_conductivity_W_per_m_K": 1.7}, "structure": {"cell": {"a": 5.081, "c": 13.67}, "sites": [["Ga", "6c", 0, 0, 0.1418], ["Rh", "6c", 0, 0, 0.345], ["O", "18f", 0.0027, 0.3031, 0.7531]], "relaxed_in": "r²SCAN", "starting_structure": "a calculated one from the Alexandria database"}, "ground_state": {"method": "r²SCAN", "program": "dft", "energy_above_hull_meV_per_atom": 70, "magnetic_order": "none"}, "notes_on_the_results": {"notes": ["The remaining notes are on the crystal's structure and ground state.", "The crystal lies 70 meV per atom above another structure of this formula, one from our own calculations in space group P6_3/mmc."]}, "run_times": {"this_property": ["r²SCAN relaxation in a fixed cell for the elastic constants, 4 runs (10 atoms, 6×6×6 k-mesh, 4 steps): 10 to 12 s each on 16 vCPUs (AMD EPYC), summing to 45 s."]}}